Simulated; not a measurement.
{"property": "formation energy and charge levels of a defect in a 2D semiconductor or insulator", "host": "monolayer ZrS₂ (1T)", "formula": "ZrS2", "defect": "a vacancy on a site of Zr beside a vacancy on a site of S", "symbol": "v_Zr–v_S", "series": ["Atoms on a site of Zr, beside a vacancy on a site of S, in monolayer ZrS₂, with what is put in changing", "Monolayers with a vacancy on the site of a cation beside a vacancy on the site of an anion, with the host changing"], "method": "Plane-wave PAW DFT in our DFT code, on a free-standing monolayer that repeats only in its plane, with no symmetry and no vibrations. r²SCAN+rVV10 made 78 rough relaxations in a cell of 36 sites at one k-point, from different sites, remade bonds, random moves and net spins, and from the lowest neutral shapes among 120 relaxations in a learned potential. The search had no starts from the learned potential PET-MAD. In 3,051 other cases its starts gave a neutral form over 0.1 eV (4% of a typical gap) below the other first starts' in 1.0%, and such a form of another defect in 2.4%. That test covered only neutral states. r²SCAN+rVV10 relaxed the lowest few at each charge in the main cell of 108 sites at Γ, and HSE06, which has no dispersion here, relaxed the lowest few of those, and each charge's shape at the next. r²SCAN+rVV10 also tried HSE06's lowest. rev-vdW-DF2 relaxed only r²SCAN+rVV10's lowest, or failing that HSE06's. Each of these three functionals has its own lattice, which is held. Forces were brought under 0.025 eV/Å. The charges from −2 to +2 were tried. The screened hybrid is a single point on HSE06's structure. It is r²SCAN with a share of exact exchange that follows the sheet's calculated screening, from 9% at short range to 100% at long range. Spin–orbit coupling is only in the values that name it, which are single points with any moment along the normal. Each listed charge's lowest state in the main cell was tested by our DFT code's search for lower electronic states. A charged cell is corrected to a lone defect by our own form of the dielectric-slab correction (after Komsa and others, Phys. Rev. X 4, 031044), with r²SCAN+rVV10's static polarisabilities and the far atoms' potentials. VASP 6.6.1 repeated r²SCAN+rVV10's structures as single points.", "lab_check_and_known_error": "This kind missed its lab check for levels, sites and ionisation energies, and passed it for the type of doping. The levels were measured by tunnelling in Mo and W dichalcogenides on substrates, while these sheets are free, and are themselves uncertain by 0.1 to 0.35 eV. With spin–orbit shifts added, HSE06's one-electron levels missed 21 measured depths by 0.30 eV on average (14% of the gap, against a mark of 10%), mostly by being shallower, and ordered 87% of clearly different pairs rightly. Its charge transition levels missed 12 by 0.29 eV (15%), the screened hybrid's by 0.27 (14%), and both ordered only 55% rightly. HSE06 had the measured type of doping in 24 of 26 cases, and the site, shape or spin in 10 of 14, some of them measured on thicker crystals, and two hosts' ionisation energies missed by 3% on average. Before doubtful measurements were set aside those were 25 of 29, 10 of 15 and, for three hosts, 6%. No formation energy was checked against a measurement. In r²SCAN+rVV10, and mostly in Mo and W dichalcogenides, a cell about twice as large moved formation energies and levels by 0.02 eV on average (under 1% of the mean energy or gap), though a shallow carrier's can move by 0.2. In that functional VASP repeated 49 formation energies to 0.02 eV on average (0.7% of their mean size), and 99 levels to under 0.01 eV (0.3% of the gap). In 59 cases from across this kind, a search with three times the starts found an HSE06 state that was over 0.1 eV lower (4% of a typical gap) at 10 of 195 charges, by up to 0.85 eV, though at none in a Mo or W dichalcogenide.", "definitions": "A defect counts as named while its guests stay near their sites and no other atom leaves its own by most of a bond. Other defects of the same atoms, such as swaps, weren't searched in full. Charge transition levels are thermodynamic, between the lowest shapes and spins found at each charge, and include the weakly screened energy of charging a sheet in vacuum. Of the band gaps, only the screened hybrid's and G₀W₀'s have that energy too, so a level just beyond another method's edge (a negative depth) can be inside a free sheet's gap. The screened hybrid's depths can be a few tenths of an eV too large, as its gap is mostly wider than G₀W₀'s and lacks spin–orbit coupling. A substrate or a dielectric would narrow the gap, and make donors and acceptors shallower. A carrier spreads over the cell if its mean weight on the outer half of the atoms is over 60% of that on all. A charge that is only such a carrier isn't counted, and a method that doesn't hold a charge has no value for its levels. A defect that is positive at mid-gap acts as a donor, and one that is negative as an acceptor, while a neutral one may still be a deep trap. There two charges are given where a level lies within 0.1 eV, and a neutral defect's spread carrier counts as given up. The screening length is 2π times the in-plane polarisability. One-electron levels are Kohn–Sham eigenvalues above that method's valence band, aligned by the far atoms with no charge correction. They're among the ten bands on either side of the last filled one, less those that spread over the cell. Without spin or spin–orbit coupling each holds two electrons. HSE06's solid reservoirs have r²SCAN+rVV10's cells, which are scaled to its own minimum unless they hold layers, chains or molecules. In a limit that is rich in one of the host's elements, the monolayer sets the other's, and no further compound is considered. A method in which the monolayer is unstable against its elements has no such limits. Heights count from the bent sheet, and nearest atoms are in Å from the defect's middle, with z along the normal. Moments are Hirshfeld's. A small v is a vacancy.", "notes": [], "host_values": {"lattice_constants_Å": {"HSE06": [3.678], "r²SCAN+rVV10": [3.678], "rev-vdW-DF2": [3.664]}, "bonds_in_HSE06_Å": {"Zr–S": [2.56]}, "band_gap_eV": {"HSE06": 2.05, "screened hybrid": 2.86, "r²SCAN+rVV10": 1.54, "rev-vdW-DF2": 1.14, "r²SCAN+rVV10 with spin–orbit coupling": 1.49, "G₀W₀ from r²SCAN, on HSE06's structure": 2.77}, "valence_band_from_the_vacuum_eV": {"HSE06": -7.11, "screened hybrid": -7.51, "r²SCAN+rVV10": -6.8, "rev-vdW-DF2": -6.59, "r²SCAN+rVV10 with spin–orbit coupling": -6.76}, "static_screening_length_in_r²SCAN+rVV10_Å": 122.3, "carriers_trapped_by_the_perfect_sheet": {"about": "In the same cells and methods, the sheet with no defect was searched for a pair of holes or of electrons that traps itself, from joined atoms and broken bonds, and in HSE06 for a single carrier, from a few distortions. A positive depth means that they are lower trapped than in the band, and a negative one that the state is metastable. No barrier to trapping was calculated, and none of this was checked against a measurement.", "states": [{"carriers": "two holes", "structure_in_HSE06": "Of the host's atoms, these have drawn together: S–S from 3.68 to 2.08 Å. Of the host's atoms, these have drawn apart: S–Zr from 2.56 to 3.67 Å (×2). The sheet bends by 0.3 Å across the cell.", "transition": "(+2/0)", "above_the_valence_band_eV": {"HSE06": -0.04, "screened hybrid": 0.24, "r²SCAN+rVV10": -0.44}}]}, "formation_energy_eV_per_formula_unit": {"HSE06": -5.29, "r²SCAN+rVV10": -5.19, "rev-vdW-DF2": -4.7}}, "formation_energy_when_neutral_eV": {"caution": "Some of these results are doubtful; see the notes after them.", "from hcp Zr and α-S": {"HSE06": 8.1, "r²SCAN+rVV10": 8.33, "rev-vdW-DF2": 7.57, "r²SCAN+rVV10 in VASP": 8.34}, "Zr-rich": {"HSE06": 5.45, "r²SCAN+rVV10": 5.73, "rev-vdW-DF2": 5.22}, "S-rich": {"HSE06": 2.8, "r²SCAN+rVV10": 3.14, "rev-vdW-DF2": 2.87}, "notes_on_the_results": {"caution": ["The defect bends or strains the whole cell, so its energies depend on the cell's size, and a substrate would change them."]}}, "energy_to_part_it_into_its_two_neutral_defects_eV": {"HSE06": 2.86, "r²SCAN+rVV10": 2.67, "rev-vdW-DF2": 2.2}, "charge_with_the_Fermi_level_at_mid_gap": {"HSE06": "0", "screened hybrid": "0", "r²SCAN+rVV10": "0", "rev-vdW-DF2": "0"}, "charges_stable_within_the_gap": {"HSE06": [2, 0, -2], "screened hybrid": [2, 0, -2]}, "charge_transition_levels": [{"transition": "(+2/+1)", "from_the_vacuum_eV": {"HSE06": -5.91, "screened hybrid": -6.03, "r²SCAN+rVV10": -6.04, "rev-vdW-DF2": -6.05, "r²SCAN+rVV10 with spin–orbit coupling": -6.04, "r²SCAN+rVV10 in VASP": -6.06}, "above_the_valence_band_eV": {"HSE06": 1.2, "screened hybrid": 1.48, "r²SCAN+rVV10": 0.76, "rev-vdW-DF2": 0.54, "r²SCAN+rVV10 with spin–orbit coupling": 0.72}, "below_the_conduction_band_eV": {"HSE06": 0.86, "screened hybrid": 1.38, "r²SCAN+rVV10": 0.77, "rev-vdW-DF2": 0.6, "r²SCAN+rVV10 with spin–orbit coupling": 0.78}, "notes_on_the_results": {"caution": ["In HSE06 the charge +1 is never the lowest (negative U)."]}}, {"transition": "(+1/0)", "from_the_vacuum_eV": {"HSE06": -6.85, "screened hybrid": -6.89, "r²SCAN+rVV10": -6.82, "rev-vdW-DF2": -6.79, "r²SCAN+rVV10 with spin–orbit coupling": -6.82, "r²SCAN+rVV10 in VASP": -6.82}, "above_the_valence_band_eV": {"HSE06": 0.26, "screened hybrid": 0.62, "r²SCAN+rVV10": -0.02, "rev-vdW-DF2": -0.19, "r²SCAN+rVV10 with spin–orbit coupling": -0.06}, "below_the_conduction_band_eV": {"HSE06": 1.8, "screened hybrid": 2.24, "r²SCAN+rVV10": 1.56, "rev-vdW-DF2": 1.33, "r²SCAN+rVV10 with spin–orbit coupling": 1.56}, "notes_on_the_results": {"caution": ["In HSE06 the charge +1 is never the lowest (negative U)."]}}, {"transition": "(0/-1)", "from_the_vacuum_eV": {"HSE06": -5.01, "screened hybrid": -5.16, "r²SCAN+rVV10": -5.2, "rev-vdW-DF2": -5.23, "r²SCAN+rVV10 with spin–orbit coupling": -5.19, "r²SCAN+rVV10 in VASP": -5.21}, "above_the_valence_band_eV": {"HSE06": 2.1, "screened hybrid": 2.35, "r²SCAN+rVV10": 1.6, "rev-vdW-DF2": 1.37, "r²SCAN+rVV10 with spin–orbit coupling": 1.56}, "below_the_conduction_band_eV": {"HSE06": -0.04, "screened hybrid": 0.51, "r²SCAN+rVV10": -0.07, "rev-vdW-DF2": -0.23, "r²SCAN+rVV10 with spin–orbit coupling": -0.07}, "notes_on_the_results": {"caution": ["In HSE06 the charge -1 is never the lowest (negative U)."]}}, {"transition": "(-1/-2)", "from_the_vacuum_eV": {"HSE06": -5.88, "screened hybrid": -5.92, "r²SCAN+rVV10": -5.86, "rev-vdW-DF2": -5.87, "r²SCAN+rVV10 with spin–orbit coupling": -5.86, "r²SCAN+rVV10 in VASP": -5.86}, "above_the_valence_band_eV": {"HSE06": 1.22, "screened hybrid": 1.59, "r²SCAN+rVV10": 0.94, "rev-vdW-DF2": 0.73, "r²SCAN+rVV10 with spin–orbit coupling": 0.9}, "below_the_conduction_band_eV": {"HSE06": 0.83, "screened hybrid": 1.27, "r²SCAN+rVV10": 0.6, "rev-vdW-DF2": 0.41, "r²SCAN+rVV10 with spin–orbit coupling": 0.6}, "notes_on_the_results": {"caution": ["In HSE06 the charge -1 is never the lowest (negative U)."]}}, {"transition": "(+2/0)", "from_the_vacuum_eV": {"HSE06": -6.38, "screened hybrid": -6.46, "r²SCAN+rVV10": -6.43, "rev-vdW-DF2": -6.42, "r²SCAN+rVV10 with spin–orbit coupling": -6.43, "r²SCAN+rVV10 in VASP": -6.44}, "above_the_valence_band_eV": {"HSE06": 0.73, "screened hybrid": 1.05, "r²SCAN+rVV10": 0.37, "rev-vdW-DF2": 0.17, "r²SCAN+rVV10 with spin–orbit coupling": 0.33}, "below_the_conduction_band_eV": {"HSE06": 1.33, "screened hybrid": 1.81, "r²SCAN+rVV10": 1.17, "rev-vdW-DF2": 0.96, "r²SCAN+rVV10 with spin–orbit coupling": 1.17}}, {"transition": "(0/-2)", "from_the_vacuum_eV": {"HSE06": -5.45, "screened hybrid": -5.54, "r²SCAN+rVV10": -5.53, "rev-vdW-DF2": -5.55, "r²SCAN+rVV10 with spin–orbit coupling": -5.53, "r²SCAN+rVV10 in VASP": -5.54}, "above_the_valence_band_eV": {"HSE06": 1.66, "screened hybrid": 1.97, "r²SCAN+rVV10": 1.27, "rev-vdW-DF2": 1.05, "r²SCAN+rVV10 with spin–orbit coupling": 1.23}, "below_the_conduction_band_eV": {"HSE06": 0.39, "screened hybrid": 0.89, "r²SCAN+rVV10": 0.26, "rev-vdW-DF2": 0.09, "r²SCAN+rVV10 with spin–orbit coupling": 0.26}}], "agreement_of_the_methods": "HSE06, r²SCAN+rVV10 and rev-vdW-DF2 agree on the sign of the formation energy from the elements, and span 0.76 eV, or 9% of the largest. HSE06, screened hybrid, r²SCAN+rVV10 and rev-vdW-DF2 agree on its charge at mid-gap. From the vacuum, the 4 functionals' (+2/+1) levels span 0.14 eV, or 7% of HSE06's gap. From the vacuum, the 4 functionals' (+1/0) levels span 0.10 eV, or 5% of HSE06's gap. From the vacuum, the 4 functionals' (0/-1) levels span 0.22 eV, or 11% of HSE06's gap. From the vacuum, the 4 functionals' (-1/-2) levels span 0.06 eV, or 3% of HSE06's gap. From the vacuum, the 4 functionals' (+2/0) levels span 0.08 eV, or 4% of HSE06's gap. From the vacuum, the 4 functionals' (0/-2) levels span 0.10 eV, or 5% of HSE06's gap.", "states": [{"charge": 2, "method": "HSE06", "net_spin_μB": 0, "structure": "One S lies 0.13 Å along the normal and 0.95 Å sideways from a site of Zr, with 2 S at 2.09 Å and 2 Zr at 3.10 Å. From it, that site's other neighbours are 2 S at 3.33 Å. A site of S is empty, and around it Zr–Zr is 4.22 Å, against 3.68 Å in the perfect sheet. A site of S is empty, and around it Zr–Zr is 3.98 Å, against 3.68 Å in the perfect sheet. The sheet bends by 0.4 Å across the cell.", "Bader_charges_e": ["S -0.11"], "one_electron_levels_in_the_gap_eV": {"HSE06": [], "r²SCAN+rVV10 with spin–orbit coupling": []}, "charge_correction_eV": 1.75, "nearest_atoms": ["S 0.00 -0.64 0.02", "S 1.64 -0.64 1.30", "S -1.65 -0.64 1.31", "S 1.93 1.39 -1.79", "S -1.93 1.39 -1.78", "Zr -1.99 -3.00 0.28", "Zr 1.99 -3.00 0.29", "Zr -2.11 3.57 -0.71", "Zr 2.11 3.57 -0.71", "S -3.52 -1.94 -1.42", "S 3.52 -1.94 -1.42", "S -1.83 5.45 1.05", "S 1.83 5.45 1.05", "S 3.53 2.49 1.08", "S -3.53 2.49 1.09", "S -1.78 -4.93 -1.28", "S 1.79 -4.93 -1.28", "S 0.00 -3.90 1.58", "Zr 3.65 0.42 -0.40", "Zr -3.65 0.43 -0.40", "S 0.00 4.52 -1.77"], "next_states_found": [{"higher_by_eV": {"HSE06": 0.11}, "net_spin_μB": 0, "structure": "One S lies 1.32 Å inwards and 0.52 Å sideways from a site of S, with 1 S at 2.10 Å and 2 Zr at 2.63 and 2.66 Å. A site of Zr is empty, and around it S–S is 2.10, 3.32, 3.46, 3.54 and 3.69 Å, against 3.57 and 3.68 Å in the perfect sheet. A site of S is empty, and around it Zr–Zr is 4.34 Å, against 3.68 Å in the perfect sheet. Of the host's atoms, these have drawn together: S–S from 3.57 to 2.10 Å. The sheet bends by 0.6 Å across the cell."}, {"higher_by_eV": {"HSE06": 0.31}, "net_spin_μB": 0, "structure": "One S lies 0.08 Å along the normal and 1.01 Å sideways from a site of Zr, with 2 S at 2.08 Å and 2 Zr at 2.97 and 3.28 Å. From it, that site's other neighbours are 2 S at 3.45 and 3.48 Å. Around a taken site of Zr, S–S has closed from 3.68 to 3.23 Å. A site of S is empty, and around it Zr–Zr is 4.22 Å, against 3.68 Å in the perfect sheet. A site of S is empty, and around it Zr–Zr is 4.00 Å, against 3.68 Å in the perfect sheet. The sheet bends by 0.3 Å across the cell."}]}, {"charge": 1, "method": "HSE06", "net_spin_μB": 1, "structure": "One S lies 0.25 Å along the normal and 1.35 Å sideways from a site of Zr, with 1 S at 2.07 Å and 2 Zr at 2.63 and 2.96 Å. From it, that site's other neighbours are 3 S at 2.87, 3.41 and 3.45 Å. A site of S is empty, and around it Zr–Zr is 4.22 Å, against 3.68 Å in the perfect sheet. A site of S is empty, and around it Zr–Zr is 3.87 Å, against 3.68 Å in the perfect sheet. The sheet bends by 0.4 Å across the cell.", "largest_moments_μB": ["S 0.47", "S 0.31", "S 0.06"], "Bader_charges_e": ["S -0.40"], "one_electron_levels_in_the_gap_eV": {"HSE06": ["0.03: up, filled, 93% on S, 7% on Zr", "1.47: down, empty, 81% on S, 19% on Zr"], "r²SCAN+rVV10 with spin–orbit coupling": ["0.00: filled", "0.80: empty"]}, "charge_correction_eV": 0.44, "nearest_atoms": ["S 0.17 -1.00 -0.35", "S 1.59 -0.65 1.12", "Zr 1.86 -2.98 0.05", "S -1.98 -0.66 1.51", "S -1.96 1.40 -1.61", "Zr -1.99 -2.88 0.39", "S 1.92 1.47 -1.92", "Zr -2.17 3.58 -0.58", "Zr 2.05 3.58 -0.74", "S 0.02 -3.94 1.56", "S -3.58 -1.90 -1.34", "S 1.79 5.45 1.06", "S -1.88 5.49 1.14", "S 3.47 2.47 1.01", "S -3.62 2.56 1.21", "S -1.87 -4.87 -1.26", "Zr -3.63 0.39 -0.17", "S 3.54 -1.93 -1.57", "S 1.73 -5.00 -1.39", "Zr 3.58 0.42 -0.52", "S -0.10 4.54 -1.71"], "next_states_found": [{"higher_by_eV": {"HSE06": 0.06}, "net_spin_μB": 1, "structure": "One S lies 1.01 Å inwards and 0.53 Å sideways from a site of S, with 1 S at 2.09 Å and 2 Zr at 2.62 and 2.69 Å. A site of Zr is empty, and around it S–S is 3.49, 3.62 (×2), 3.69 and 3.80 Å, against 3.57 and 3.68 Å in the perfect sheet. A site of S is empty, and around it Zr–Zr is 4.26 Å, against 3.68 Å in the perfect sheet. The sheet bends by 0.4 Å across the cell."}, {"higher_by_eV": {"HSE06": 0.34}, "net_spin_μB": 1, "structure": "One S lies 0.13 Å along the normal and 0.95 Å sideways from a site of Zr, with 2 S at 2.09 Å and 2 Zr at 3.12 Å. From it, that site's other neighbours are 2 S at 3.32 Å. A site of S is empty, and around it Zr–Zr is 4.23 Å, against 3.68 Å in the perfect sheet. A site of S is empty, and around it Zr–Zr is 3.99 Å, against 3.68 Å in the perfect sheet. The sheet bends by 0.4 Å across the cell."}]}, {"charge": 0, "method": "HSE06", "net_spin_μB": 0, "structure": "A site of Zr is empty, and around it S–S is 2.10, 3.46, 3.58 (×2), 3.60, 3.71, 3.76 and 3.99 Å, against 3.57 and 3.68 Å in the perfect sheet. A site of S is empty, and around it Zr–Zr is 4.22 Å, against 3.68 Å in the perfect sheet. The two sites are 2.56 Å apart. Of the host's atoms, these have drawn together: S–S from 3.57 to 2.10 Å. The sheet bends by 0.5 Å across the cell.", "one_electron_levels_in_the_gap_eV": {"HSE06": [], "r²SCAN+rVV10 with spin–orbit coupling": []}, "nearest_atoms": ["S 1.33 -1.99 0.57", "S 0.17 -2.82 -0.97", "S -1.83 -0.02 -1.30", "S -2.04 -2.14 1.79", "Zr -2.11 2.18 -0.42", "S 2.05 0.14 -2.20", "Zr 2.08 2.18 -0.89", "S 1.87 4.01 1.00", "S 3.47 1.00 0.84", "Zr -3.52 -1.01 0.18", "S -1.80 4.15 1.23", "Zr -1.83 -4.11 0.45", "S -3.61 1.24 1.40", "Zr 3.59 -1.02 -0.75", "S -0.11 3.15 -1.70", "Zr 1.92 -4.39 -0.03"], "next_states_found": [{"higher_by_eV": {"HSE06": 0.2}, "net_spin_μB": 0, "structure": "One S lies 1.05 Å inwards and 0.57 Å sideways from a site of S, with 1 S at 2.09 Å and 2 Zr at 2.63 and 2.69 Å. A site of Zr is empty, and around it S–S is 3.64, 3.67, 3.73, 3.75 and 4.03 Å, against 3.57 and 3.68 Å in the perfect sheet. A site of S is empty, and around it Zr–Zr is 4.26 Å, against 3.68 Å in the perfect sheet. The sheet bends by 0.3 Å across the cell."}, {"higher_by_eV": {"HSE06": 1.42}, "net_spin_μB": 2, "structure": "A site of Zr is empty, and around it S–S is 3.19, 3.27, 3.54, 3.58, 3.66 (×2), 3.73 and 3.85 Å, against 3.57 and 3.68 Å in the perfect sheet. A site of S is empty, and around it Zr–Zr is 4.22 Å, against 3.68 Å in the perfect sheet. The two sites are 2.56 Å apart. The sheet bends by 0.3 Å across the cell."}]}, {"charge": -1, "method": "HSE06", "net_spin_μB": 1, "structure": "A site of Zr is empty, and around it S–S is 3.17, 3.65, 3.68, 3.71 (×2), 3.77, 3.88 and 3.94 Å, against 3.57 and 3.68 Å in the perfect sheet. A site of S is empty, and around it Zr–Zr is 4.22 Å, against 3.68 Å in the perfect sheet. The two sites are 2.56 Å apart. The sheet bends by 0.4 Å across the cell.", "largest_moments_μB": ["S 0.55", "S 0.34"], "one_electron_levels_in_the_gap_eV": {"HSE06": ["1.44: down, empty, 86% on S, 14% on Zr"], "r²SCAN+rVV10 with spin–orbit coupling": ["0.72: empty"]}, "charge_correction_eV": 0.44, "nearest_atoms": ["S 1.74 -2.00 1.03", "S -0.02 -3.22 -1.31", "S -1.85 -0.01 -1.43", "S -1.98 -2.14 1.60", "S 2.00 0.10 -1.95", "Zr -2.10 2.17 -0.49", "Zr 2.10 2.18 -0.75", "Zr -3.52 -1.04 0.04", "S 1.87 4.05 1.08", "S -1.82 4.12 1.21", "Zr 3.54 -1.04 -0.46", "S 3.55 1.11 1.00", "Zr -1.82 -4.13 0.28", "S -3.60 1.21 1.31", "Zr 1.83 -4.21 0.00", "S -0.06 3.16 -1.67"]}, {"charge": -2, "method": "HSE06", "net_spin_μB": 0, "structure": "A site of Zr is empty, and around it S–S is 3.74 (×4), 3.85, 3.93 (×2) and 3.95 Å, against 3.57 and 3.68 Å in the perfect sheet. A site of S is empty, and around it Zr–Zr is 4.20 Å, against 3.68 Å in the perfect sheet. The two sites are 2.56 Å apart. The sheet bends by 0.2 Å across the cell.", "one_electron_levels_in_the_gap_eV": {"HSE06": ["0.10: filled, 89% on S, 11% on Zr", "0.23: filled, 92% on S, 8% on Zr"], "r²SCAN+rVV10 with spin–orbit coupling": ["0.11 (×2): filled", "0.22 (×2): filled"]}, "charge_correction_eV": 1.8, "nearest_atoms": ["S 1.97 -2.15 1.40", "S -1.97 -2.16 1.41", "S -1.92 0.04 -1.60", "S 1.92 0.05 -1.61", "S 0.00 -3.38 -1.52", "Zr 2.10 2.16 -0.54", "Zr -2.10 2.16 -0.54", "Zr -3.52 -1.06 -0.07", "Zr 3.52 -1.06 -0.08", "Zr 1.76 -4.12 -0.04", "Zr -1.76 -4.12 -0.03", "S -1.86 4.10 1.23", "S 1.86 4.10 1.23", "S 3.61 1.18 1.23", "S -3.61 1.18 1.23", "S 0.00 3.16 -1.58"]}], "lowest_neutral_shapes_of_the_search": [{"method": "r²SCAN+rVV10, roughly, in the small cell", "above_the_lowest_eV": 0.0, "net_spin_μB": 0, "structure": "A site of Zr is empty, and around it S–S is 2.11, 3.35, 3.54, 3.58 (×2), 3.65, 3.73 and 3.87 Å, against 3.58 and 3.68 Å in the perfect sheet. A site of S is empty, and around it Zr–Zr is 4.17 Å, against 3.68 Å in the perfect sheet. The two sites are 2.56 Å apart. Of the host's atoms, these have drawn together: S–S from 3.58 to 2.11 Å. The sheet bends by 0.3 Å across the cell."}, {"method": "r²SCAN+rVV10, roughly, in the small cell", "above_the_lowest_eV": 0.11, "net_spin_μB": 0, "structure": "One S lies 1.19 Å inwards and 0.65 Å sideways from a site of S, with 1 S at 2.10 Å and 2 Zr at 2.65 and 2.71 Å. A site of Zr is empty, and around it S–S is 3.61, 3.68, 3.75 (×2) and 3.94 Å, against 3.58 and 3.68 Å in the perfect sheet. A site of S is empty, and around it Zr–Zr is 4.20 Å, against 3.68 Å in the perfect sheet."}, {"method": "r²SCAN+rVV10, roughly, in the small cell", "above_the_lowest_eV": 1.1, "net_spin_μB": 0, "structure": "One S lies 1.76 Å inwards and 0.47 Å sideways from a site of S, with 1 S at 2.14 Å and 2 Zr at 2.47 and 2.72 Å. A site of Zr is empty, and around it S–S is 3.69, 3.72 (×2), 3.84 and 4.14 Å, against 3.58 and 3.68 Å in the perfect sheet. A site of S is empty, and around it Zr–Zr is 4.00 Å, against 3.68 Å in the perfect sheet. Of the host's atoms, these have drawn apart: S–Zr from 2.57 to 3.28 Å. The sheet bends by 0.3 Å across the cell."}], "run_times": ["r²SCAN+rVV10 single point in our DFT code (36 atoms): 11 s on 4 vCPUs (AMD EPYC).", "r²SCAN+rVV10 rough relaxations of the search, up to eight in turn, in our DFT code, 16 runs (34 atoms): 46 to 729 s each on 4 vCPUs (AMD EPYC 9755).", "relaxations with a learned potential, and not DFT (34 atoms): 3 s on one shared H100.", "r²SCAN+rVV10 single point in our DFT code, 7 runs (106 to 108 atoms): 29 to 116 s each on 16 vCPUs (AMD EPYC, AMD EPYC 9755, Intel Xeon 6975P-C).", "r²SCAN+rVV10 relaxation in our DFT code, 11 runs (106 atoms): 98 to 554 s each on 16 vCPUs (AMD EPYC 9755, Intel Xeon Platinum 8488C).", "HSE06 single point in our DFT code (108 atoms): 15 s on one H200.", "HSE06 relaxation in our DFT code, 17 runs (106 atoms): 11 to 31 s each on one H100.", "HSE06 search for a lower electronic state in our DFT code, 6 runs (106 atoms): 26 to 34 s each on one H100.", "r²SCAN+rVV10 search for a lower electronic state in our DFT code, 6 runs (106 atoms): 239 to 285 s each on 16 vCPUs (AMD EPYC 9755, Intel Xeon 6975P-C).", "screened hybrid single point in our DFT code (108 atoms): 24 s on one H100.", "screened hybrid single point with a search for a lower electronic state in our DFT code, 5 runs (106 atoms): 36 to 80 s each on one H100.", "rev-vdW-DF2 single point in our DFT code (108 atoms): 21 s on 16 vCPUs (AMD EPYC).", "rev-vdW-DF2 relaxation with a search for a lower electronic state in our DFT code, 5 runs (106 atoms): 85 to 272 s each on 16 vCPUs (AMD EPYC 9755).", "r²SCAN+rVV10 spin–orbit single point in our DFT code (108 atoms): 16 s on one H200.", "r²SCAN+rVV10 spin–orbit single point with a search for a lower electronic state in our DFT code, 5 runs (106 atoms): 15 to 26 s each on one H100."]}